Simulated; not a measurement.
{"formula": "Ba2PdIr3O12", "space_group": "R-3m", "property": "electric field gradients and quadrupole couplings", "method": {"name": "r²SCAN", "program": "dft", "known_error": "These runs use the DFT code's usual PAW data, as the ground state did."}, "notes": ["The gradients are for atoms at rest. Vzz is the tensor's principal value of largest size. A coupling is the size of eQVzz/h, for the isotope's tabulated quadrupole moment Q (Stone, IAEA, INDC(NDS)-0833, 2021). A site's number counts its element's sites in the structure's order.", "Spin–orbit coupling is left out, which can move the gradients at and beside Ir. In our tests it moved some heavy elements' by next to nothing, and Bi's in Bi₂Se₃ by over half.", "The gradient at Ir depends on how its open d shell is filled, which spin–orbit coupling, left out here, can change. In our tests on four salts of Fe with nearly degenerate d orbitals, the splittings were mostly 1.6 to 3 times too large.", "The remaining notes are on the crystal's structure and ground state.", "Without a U, r²SCAN can turn an insulating oxide or halide with moments into a metal.", "The magnetic orders were compared without spin–orbit coupling, which is strong on Ir, and can change which is lowest.", "r²SCAN can give a metal moments that are too large, or that the real one lacks, and can choose the wrong order."], "caution": "Some of these results are doubtful; see the notes after them.", "values": {"sites": {"Ba": {"Vzz_1e21_V_per_m2": 1.24, "asymmetry": 0.4, "isotope": "137Ba", "quadrupole_coupling_size_MHz": 7.08, "highest_NQR_line_MHz": 3.64}, "Pd": {"Vzz_1e21_V_per_m2": null}, "Ir": {"Vzz_1e21_V_per_m2": -27.7, "asymmetry": 0.61, "isotope": "191Ir", "quadrupole_coupling_size_MHz": 547, "highest_NQR_line_MHz": 290}, "O1": {"Vzz_1e21_V_per_m2": 8.09, "asymmetry": 0.37, "isotope": "17O", "quadrupole_coupling_size_MHz": 5.01, "highest_NQR_line_MHz": 1.47}, "O2": {"Vzz_1e21_V_per_m2": 8.16, "asymmetry": 0.45, "isotope": "17O", "quadrupole_coupling_size_MHz": 5.05, "highest_NQR_line_MHz": 1.46}}}, "structure": {"cell": {"a": 7.114, "c": 16.777}, "sites": [["Ba", "6c", 0, 0, 0.3827], ["Pd", "3a", 0, 0, 0], ["Ir", "9d", 0.5, 0, 0.5], ["O", "18h", 0.1398, 0.8602, 0.1832], ["O", "18h", 0.1451, 0.8549, 0.9452]], "relaxed_in": "r²SCAN", "starting_structure": "a calculated one from the Alexandria database"}, "ground_state": {"method": "r²SCAN", "program": "dft", "energy_above_hull_meV_per_atom": 35, "magnetic_order": "ferrimagnetic"}, "notes_on_the_results": {"notes": ["In 10²¹ V/m², Vzz comes out as −1.87 (asymmetry 0.20) at Pd. That isn't given as a value, since it's what is left of large parts that cancel, on which our codes have disagreed.", "By Löwdin's projections in the DFT code, Ir's d orbitals hold 6.70 electrons, and dxy + dx²−y² − (dxz + dyz)/2 − dz² is −0.50, with z along the axis of Vzz. These counts move charge from anions to cations, so they compare only between sites with like neighbours, and to about 0.03 electron. A positive imbalance makes Vzz more positive, but uneven p orbitals, which aren't counted, often outweigh it.", "The gradient at Ir is less sure than the known error says.", "At Ba, O1 and O2, a coarser mesh of k-points may change the gradient by up to a quarter, or by 0.04 × 10²¹ V/m² where it is small.", "The gradients are those of the magnetic state, whose order, uneven filling of the orbitals or slight distortion can give a site a gradient or an asymmetry that the structure's symmetry forbids. Where it makes a site's atoms differ, the largest is given. Vzz runs from +7.72 to +8.09 at O1 and from +7.64 to +8.16 at O2. An NQR line leaves out the hyperfine field of that order, which would split it.", "The remaining notes are on the crystal's structure and ground state.", "In its magnetic order, a distortion strains the crystal by up to 0.3% and shifts atoms by up to 0.07 Å, which is averaged out in the structure that is given."]}, "run_times": {"this_property": ["r²SCAN single point with electric field gradients (18 atoms, 9×9×9 k-mesh, spin-polarised): 72 s on 16 vCPUs (Intel Xeon).", "r²SCAN single point with electric field gradients on a coarser k-mesh as a check (18 atoms, 7×7×7 k-mesh, spin-polarised): 58 s on 16 vCPUs (Intel Xeon).", "r²SCAN single point (18 atoms, 484 k-points, spin-polarised): 1.9 min on 16 vCPUs (AMD EPYC).", "Together these used 65 vCPU-minutes."]}}